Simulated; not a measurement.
{"formula": "C5H10ErNO8", "space_group": "P2_1", "property": "electric field gradients and quadrupole couplings", "method": {"name": "r²SCAN+rVV10", "program": "our DFT code", "known_error": "In our tests on 74 crystals, 83 quadrupole couplings of various elements lay typically 10% from the measured ones, and within 25% four times in five, though small ones can be far off."}, "notes": ["The gradients are for atoms at rest. Vzz is the tensor's principal value of largest size. A coupling is the size of eQVzz/h, for the isotope's tabulated quadrupole moment Q (Stone, IAEA, INDC(NDS)-0833, 2021). A site's number counts its element's sites in the structure's order.", "Our tests had no ²H, and no ¹⁴N in a molecule. Where water or a CH₃, NH₃ or NH₄ group turns, a measured coupling is an average, and can be far smaller.", "Any hyperfine field from the 4f moments of Er is left out.", "The remaining notes are on the crystal's structure and ground state.", "Er is calculated as trivalent, with its 4f electrons held in the core, so their moment and levels are left out. Its PAW file is pslibrary's, regenerated with an added f projector that was set by agreement with VASP.", "The gap in r²SCAN+rVV10 is usually too narrow, but the 4f levels that are left out, above all Pr's and Tb's, can really lie inside a wide gap, and make the real one narrower still."], "values": {"sites": {"N": {"Vzz_1e21_V_per_m2": 2.32, "asymmetry": 0.34, "Vzz_axis": "towards a neighbouring C", "isotope": "14N", "quadrupole_coupling_size_MHz": 1.15, "highest_NQR_line_MHz": 0.959}, "H1": {"Vzz_1e21_V_per_m2": 2.83, "asymmetry": 0.09, "isotope": "2H", "quadrupole_coupling_size_MHz": 0.196, "highest_NQR_line_MHz": 0.151}, "H2": {"Vzz_1e21_V_per_m2": 2.84, "asymmetry": 0.09, "isotope": "2H", "quadrupole_coupling_size_MHz": 0.196, "highest_NQR_line_MHz": 0.152}, "H3": {"Vzz_1e21_V_per_m2": 2.63, "asymmetry": 0.04, "isotope": "2H", "quadrupole_coupling_size_MHz": 0.181, "highest_NQR_line_MHz": 0.138}, "H4": {"Vzz_1e21_V_per_m2": 2.61, "asymmetry": 0.09, "isotope": "2H", "quadrupole_coupling_size_MHz": 0.181, "highest_NQR_line_MHz": 0.14}, "H5": {"Vzz_1e21_V_per_m2": 2.33, "asymmetry": 0.04, "isotope": "2H", "quadrupole_coupling_size_MHz": 0.161, "highest_NQR_line_MHz": 0.123}, "H6": {"Vzz_1e21_V_per_m2": 2.56, "asymmetry": 0.02, "isotope": "2H", "quadrupole_coupling_size_MHz": 0.177, "highest_NQR_line_MHz": 0.133}, "H7": {"Vzz_1e21_V_per_m2": 2.48, "asymmetry": 0.02, "isotope": "2H", "quadrupole_coupling_size_MHz": 0.171, "highest_NQR_line_MHz": 0.129}, "H8": {"Vzz_1e21_V_per_m2": 2.81, "asymmetry": 0.05, "isotope": "2H", "quadrupole_coupling_size_MHz": 0.194, "highest_NQR_line_MHz": 0.148}, "H9": {"Vzz_1e21_V_per_m2": 2.43, "asymmetry": 0.02, "isotope": "2H", "quadrupole_coupling_size_MHz": 0.168, "highest_NQR_line_MHz": 0.127}, "H10": {"Vzz_1e21_V_per_m2": 2.66, "asymmetry": 0.04, "isotope": "2H", "quadrupole_coupling_size_MHz": 0.184, "highest_NQR_line_MHz": 0.14}, "Er": {"Vzz_1e21_V_per_m2": null}, "C1": {"Vzz_1e21_V_per_m2": 4.28, "asymmetry": 0.52}, "C2": {"Vzz_1e21_V_per_m2": 3.97, "asymmetry": 0.23}, "C3": {"Vzz_1e21_V_per_m2": 4.33, "asymmetry": 0.5}, "C4": {"Vzz_1e21_V_per_m2": 4.21, "asymmetry": 0.58}, "C5": {"Vzz_1e21_V_per_m2": 4.14, "asymmetry": 0.46}, "O1": {"Vzz_1e21_V_per_m2": -12.6, "asymmetry": 0.53, "isotope": "17O", "quadrupole_coupling_size_MHz": 7.79, "highest_NQR_line_MHz": 2.23}, "O2": {"Vzz_1e21_V_per_m2": -10.8, "asymmetry": 0.76, "isotope": "17O", "quadrupole_coupling_size_MHz": 6.71, "highest_NQR_line_MHz": 1.85}, "O3": {"Vzz_1e21_V_per_m2": -12.2, "asymmetry": 0.51, "isotope": "17O", "quadrupole_coupling_size_MHz": 7.57, "highest_NQR_line_MHz": 2.17}, "O4": {"Vzz_1e21_V_per_m2": -11.1, "asymmetry": 0.63, "isotope": "17O", "quadrupole_coupling_size_MHz": 6.88, "highest_NQR_line_MHz": 1.94}, "O5": {"Vzz_1e21_V_per_m2": -12.7, "asymmetry": 0.54, "isotope": "17O", "quadrupole_coupling_size_MHz": 7.85, "highest_NQR_line_MHz": 2.24}, "O6": {"Vzz_1e21_V_per_m2": -11.1, "asymmetry": 0.67, "isotope": "17O", "quadrupole_coupling_size_MHz": 6.9, "highest_NQR_line_MHz": 1.93}, "O7": {"Vzz_1e21_V_per_m2": -12.6, "asymmetry": 0.53, "isotope": "17O", "quadrupole_coupling_size_MHz": 7.81, "highest_NQR_line_MHz": 2.23}, "O8": {"Vzz_1e21_V_per_m2": -11.8, "asymmetry": 0.6, "isotope": "17O", "quadrupole_coupling_size_MHz": 7.29, "highest_NQR_line_MHz": 2.06}}}, "structure": {"cell": {"a": 6.555, "b": 7.526, "c": 9.041, "beta": 100.54}, "sites": [["N", "2a", 0.158, -0.0062, 0.1934], ["H", "2a", 0.0654, 0.3958, 0.9852], ["H", "2a", 0.0907, 0.625, 0.9425], ["H", "2a", 0.0625, 0.7916, 0.433], ["H", "2a", 0.1638, 0.4581, 0.8221], ["H", "2a", 0.1582, 0.0558, 0.2967], ["H", "2a", 0.1718, 0.4011, 0.2697], ["H", "2a", 0.2112, 0.8646, 0.2153], ["H", "2a", 0.2574, 0.0578, 0.1348], ["H", "2a", 0.4186, 0.5914, 0.6051], ["H", "2a", 0.3963, 0.8201, 0.0324], ["Er", "2a", 0.3392, 0.0402, 0.7062], ["C", "2a", 0.0279, 0.7343, 0.5371], ["C", "2a", 0.056, 0.4932, 0.8955], ["C", "2a", 0.1511, 0.5437, 0.2457], ["C", "2a", 0.433, 0.4478, 0.5848], ["C", "2a", 0.4957, 0.2526, 0.0285], ["O", "2a", 0.0282, 0.1079, 0.7759], ["O", "2a", 0.112, 0.1164, 0.4756], ["O", "2a", 0.1279, 0.7892, 0.6597], ["O", "2a", 0.311, 0.6347, 0.2407], ["O", "2a", 0.3609, 0.3438, 0.6711], ["O", "2a", 0.3887, 0.1279, 0.9618], ["O", "2a", 0.4777, 0.9006, 0.5209], ["O", "2a", 0.4854, 0.3047, 0.1587]], "relaxed_in": "r²SCAN+rVV10", "starting_structure": "a measured one from the Crystallography Open Database"}, "ground_state": {"method": "r²SCAN+rVV10", "program": "our DFT code", "energy_above_hull_meV_per_atom": 120, "magnetic_order_without_4f_moments": "none"}, "notes_on_the_results": {"notes": ["In 10²¹ V/m², Vzz comes out as +6.8 (asymmetry 0.25) at Er. That isn't given as a value, since the 4f electrons are frozen as a round shell, which leaves out their own gradient.", "By Löwdin's projections, N's p orbital along the axis of Vzz holds 1.27 electrons, and the two across it 1.41 each on average. These counts move charge from anions to cations, so they compare only between sites with like neighbours, and to about 0.03 electron. In our tests an imbalance of under 0.2 electron followed the gradient poorly."]}, "run_times": {"this_property": ["Our DFT code, r²SCAN+rVV10 single point with electric field gradients (50 atoms, 90 k-points): 27 s on 16 vCPUs (AMD EPYC).", "Our DFT code, r²SCAN+rVV10 single point (50 atoms, 90 k-points): 40 s on 16 vCPUs (AMD EPYC).", "Together these used 18 vCPU-minutes."]}}